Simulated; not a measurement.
{"material": "amorphous Dy₀.₇Hf₀.₃O₁.₆₅ on monolayer MoS₂", "family": "amorphous insulators on monolayer channels", "design": {"channel": "MoS2", "host": "Dy", "guest": "Hf", "share": 0.3, "nitrogen": 0}, "what": "one periodic stack of partly crystallised Dy₀.₇Hf₀.₃O₁.₆₅ and monolayer MoS₂, with two interfaces", "formula": "Dy28Hf12Mo12H8O70S24", "method": "A stack is periodic, with one perfect trigonal prismatic sheet of 12 formula units between the two faces of a film of the insulator. The film was melted and quenched alone by the learned potential PET-MAD, with every mass set to 25 u, and four hydrogens on each face, which extra anions balance (two H₂O in an oxide). Restraints kept it within 21 Å, the anions apart, and each hydrogen on an anion near its face. That potential, with D3's dispersion, laid the sheet on the film and set the stack's height. Then r²SCAN+rVV10 relaxed its atoms for up to about eight steps at Γ, and r²SCAN at one other k-point lined up the sheet and the film's middle by the potentials at their atoms. The insulator's edges are medians over 6 cells of the glass alone, which PET-MAD quenched and r²SCAN relaxed. They are from PBE0 with 1/ε∞ of exact exchange, in one snapshot of PET-MAD's zero-point and 300 K vibrations. The sheet is cut from the 2H crystal, as r²SCAN+rVV10 relaxes that. Its edges are the free sheet's in HSE06, each moved as spin–orbit coupling moves r²SCAN's. The code is our DFT code, but for the crystal, the spin–orbit shifts and the glass's ε∞, which are VASP's.", "check_against_measurements": {"summary": "This method failed its check, against 20 barriers for holes by photoemission on MoS₂ and WS₂ of one or more layers. A change of insulator was 1.31 eV off (root mean square), where 0.5 was allowed and predicting no change gives 1.28. The values were 1.0 eV off, and the worst, one each of TiO₂ and ZnO, 2.5 eV. Three changes of channel on silica were 0.95 eV off, against 0.57. Six conduction edges by internal photoemission were from 0.4 eV too low to 1.4 eV too high. These figures are from before hydrogen was tethered to the anions in the melt. The channel's gap, which the barrier for electrons subtracts, is unchecked, as are the density, the permittivity and the bonds.", "properties": {}}, "known_limit": "Where our DFT code holds a lanthanide's 4f shell in the core, it uses pslibrary's PAW files with an added f projector. That projector was set by agreement with VASP, so a repeat in VASP isn't wholly independent.", "caveats": ["The barriers rest on the dipoles of the film's faces, which the potential and the assumed amount of hydrogen set, and the standard errors leave that out. The potential feels no long-range field, and nothing keeps a film unpolarised. So a stack's barriers are for the film's middle, between faces whose own can differ by 2 eV. An insulator that is grown on a sheet may meet it quite differently, and its screening of the sheet's gap isn't included.", "A stack has a gap if r²SCAN gives it over 0.3 eV at its one k-point. The others are averaged in, and the mean is unsound if they are the majority.", "The learned potential treated Dy as Y. DFT has Dy with its 4f shell in the core, so the edges leave out any 4f levels.", "By our own rule, a cell is partly crystallised if its cations' strongest Bragg peak is over half a perfect crystal's. Glassy ones have 0.15 to 0.4 of it, and some lie between.", "The hybrid's gaps of these glasses can miss those of real films by about 2 eV either way. Silica's is 9.9 eV against a measured 8.9 (Afanas'ev and Stesmans, 2000).", "The quick quench leaves defects in some films, such as molecules of water, or silicon with under four anions."], "this_stack": {"electron_barrier_ev": 3.218, "hole_barrier_ev": 0.564, "r2scan_gap_at_one_k_point_ev": 1.697}, "mean_of_all_stacks": {"electron_barrier_ev": 3.273, "hole_barrier_ev": 0.509, "percent_with_a_gap": 100.0}, "partly_crystallised": true, "strongest_bragg_peak_of_the_cations": 0.532, "closest_pair_across_without_hydrogen": {"atoms": "S–O", "angstrom": 2.9}, "hydrogens_on_no_anion": 0, "oxygens_with_two_or_more_hydrogens": 0, "quench_ps": 14.4, "structure_from_learned_potential": {"lattice_angstrom": [[11.0, 0.0, 0.0], [-5.5, 9.526, 0.0], [0.0, 0.0, 23.134]], "sites_fractional": [["Mo", 0.1683, 0.6822, 0.0576], ["S", 0.8346, 0.3489, 0.9878], ["S", 0.8319, 0.3465, 0.1225], ["Mo", 0.3343, 0.0155, 0.0556], ["S", 0.0018, 0.6796, 0.9889], ["S", 0.9984, 0.681, 0.1231], ["Mo", 0.1673, 0.1823, 0.0546], ["S", 0.8338, 0.8469, 0.9868], ["S", 0.8344, 0.8475, 0.121], ["Mo", 0.3356, 0.5153, 0.0572], ["S", 0.999, 0.1818, 0.9877], ["S", 0.9993, 0.1796, 0.1217], ["Mo", 0.4997, 0.848, 0.0562], ["S", 0.1705, 0.5176, 0.9918], ["S", 0.1668, 0.5128, 0.1242], ["Mo", 0.5004, 0.3474, 0.0549], ["S", 0.1675, 0.0144, 0.9882], ["S", 0.1672, 0.0167, 0.1215], ["Mo", 0.6668, 0.6806, 0.0546], ["S", 0.3351, 0.3512, 0.9886], ["S", 0.3341, 0.3464, 0.1228], ["Mo", 0.832, 0.0133, 0.0543], ["S", 0.4986, 0.6814, 0.9889], ["S", 0.5028, 0.6833, 0.1235], ["Mo", 0.6661, 0.181, 0.0546], ["S", 0.3336, 0.8484, 0.9898], ["S", 0.334, 0.8503, 0.1241], ["Mo", 0.8324, 0.513, 0.0555], ["S", 0.4997, 0.1806, 0.9875], ["S", 0.5008, 0.182, 0.1222], ["Mo", 0.0006, 0.8478, 0.0548], ["S", 0.6672, 0.5139, 0.9874], ["S", 0.6663, 0.5136, 0.122], ["Mo", 0.9996, 0.3476, 0.056], ["S", 0.6644, 0.0127, 0.9875], ["S", 0.6668, 0.0161, 0.1218], ["O", 0.1106, 0.0844, 0.7688], ["O", 0.8585, 0.6564, 0.4246], ["O", 0.3441, 0.8979, 0.5109], ["O", 0.2913, 0.2615, 0.4489], ["Hf", 0.1336, 0.3951, 0.2999], ["Dy", 0.9344, 0.4921, 0.8339], ["Hf", 0.6681, 0.175, 0.3691], ["O", 0.5717, 0.9818, 0.8276], ["O", 0.6738, 0.1843, 0.7164], ["O", 0.0577, 0.2248, 0.2529], ["O", 0.7882, 0.76, 0.5678], ["Hf", 0.7654, 0.3908, 0.6149], ["Dy", 0.7673, 0.7452, 0.6643], ["O", 0.9054, 0.0037, 0.6314], ["O", 0.8434, 0.9498, 0.8206], ["O", 0.9519, 0.3855, 0.6234], ["Dy", 0.7528, 0.0708, 0.6607], ["Dy", 0.6172, 0.8337, 0.2796], ["Dy", 0.4624, 0.1348, 0.6767], ["O", 0.6677, 0.8665, 0.7142], ["O", 0.3145, 0.0587, 0.6013], ["O", 0.7803, 0.4685, 0.5373], ["O", 0.8447, 0.2495, 0.828], ["O", 0.0679, 0.6152, 0.488], ["O", 0.2237, 0.979, 0.8499], ["Hf", 0.6381, 0.8516, 0.8028], ["O", 0.9612, 0.1999, 0.7139], ["O", 0.5305, 0.2247, 0.491], ["O", 0.6347, 0.6453, 0.2541], ["Dy", 0.6378, 0.5299, 0.8226], ["O", 0.2528, 0.6856, 0.3968], ["O", 0.0799, 0.9202, 0.2384], ["Dy", 0.4255, 0.5314, 0.4207], ["O", 0.2703, 0.7049, 0.867], ["O", 0.4385, 0.1177, 0.7825], ["Dy", 0.4341, 0.7407, 0.679], ["O", 0.3103, 0.6541, 0.568], ["Dy", 0.2973, 0.0912, 0.5038], ["O", 0.811, 0.9733, 0.229], ["O", 0.1194, 0.1042, 0.3459], ["Dy", 0.0028, 0.5618, 0.3956], ["O", 0.1903, 0.4061, 0.7676], ["O", 0.4943, 0.1387, 0.3334], ["O", 0.5576, 0.4323, 0.386], ["O", 0.7699, 0.363, 0.41], ["O", 0.4174, 0.725, 0.7727], ["O", 0.0454, 0.2215, 0.5271], ["Dy", 0.0801, 0.7254, 0.2561], ["O", 0.4834, 0.7378, 0.4642], ["O", 0.692, 0.3672, 0.8324], ["Dy", 0.5758, 0.0436, 0.5262], ["O", 0.0602, 0.7478, 0.6128], ["Hf", 0.4529, 0.431, 0.6739], ["O", 0.1509, 0.5685, 0.2659], ["Hf", 0.0803, 0.4167, 0.7023], ["O", 0.588, 0.7152, 0.3616], ["Dy", 0.0308, 0.9061, 0.402], ["O", 0.4094, 0.3812, 0.8333], ["O", 0.664, 0.1799, 0.6027], ["O", 0.0971, 0.4122, 0.8696], ["Hf", 0.0203, 0.6713, 0.6972], ["Dy", 0.9419, 0.6992, 0.5304], ["Hf", 0.2801, 0.6904, 0.4823], ["O", 0.563, 0.5369, 0.4934], ["O", 0.5594, 0.3548, 0.6363], ["O", 0.009, 0.3596, 0.3668], ["Dy", 0.9936, 0.8597, 0.8081], ["Dy", 0.0001, 0.1919, 0.8144], ["Dy", 0.102, 0.1271, 0.6785], ["O", 0.0635, 0.9219, 0.5015], ["O", 0.8637, 0.6495, 0.8423], ["Dy", 0.3302, 0.5453, 0.835], ["Dy", 0.3488, 0.2229, 0.364], ["Dy", 0.6948, 0.9084, 0.4165], ["O", 0.9552, 0.8182, 0.7148], ["Hf", 0.9972, 0.0199, 0.2754], ["Hf", 0.6477, 0.4208, 0.4652], ["O", 0.8207, 0.5622, 0.6646], ["O", 0.8703, 0.5566, 0.2924], ["O", 0.9215, 0.0233, 0.4358], ["O", 0.9574, 0.4791, 0.742], ["O", 0.2221, 0.367, 0.6462], ["O", 0.3671, 0.9067, 0.6951], ["O", 0.1874, 0.6247, 0.676], ["O", 0.7076, 0.9483, 0.5129], ["Dy", 0.2792, 0.8405, 0.6042], ["O", 0.4019, 0.8194, 0.2814], ["Dy", 0.57, 0.718, 0.5469], ["O", 0.5882, 0.5512, 0.7326], ["Dy", 0.332, 0.8702, 0.7961], ["O", 0.109, 0.7483, 0.7761], ["O", 0.1057, 0.7799, 0.3443], ["Dy", 0.0915, 0.2548, 0.4332], ["O", 0.2892, 0.402, 0.3453], ["Dy", 0.1384, 0.424, 0.5664], ["Dy", 0.7262, 0.6256, 0.3401], ["Dy", 0.9177, 0.9942, 0.5349], ["O", 0.1596, 0.177, 0.8713], ["O", 0.3403, 0.2384, 0.7138], ["O", 0.7104, 0.0329, 0.334], ["O", 0.8639, 0.86, 0.3294], ["O", 0.2258, 0.4772, 0.4744], ["O", 0.5766, 0.0286, 0.4273], ["Hf", 0.6533, 0.1846, 0.8005], ["Dy", 0.3433, 0.8973, 0.3652], ["O", 0.2684, 0.0166, 0.4116], ["O", 0.5198, 0.6172, 0.6332], ["Hf", 0.3043, 0.1869, 0.8043], ["O", 0.5718, 0.6804, 0.85], ["O", 0.5443, 0.8967, 0.6081], ["H", 0.6496, 0.6196, 0.2162], ["H", 0.3269, 0.7204, 0.2772], ["H", 0.8277, 0.4722, 0.2697], ["H", 0.8256, 0.0609, 0.2135], ["H", 0.0796, 0.3953, 0.9103], ["H", 0.219, 0.9919, 0.891], ["H", 0.2031, 0.2382, 0.9037], ["H", 0.2469, 0.7152, 0.9059]]}, "structure_after_r2scan": {"lattice_angstrom": [[11.0, 0.0, 0.0], [-5.5, 9.526, 0.0], [0.0, 0.0, 23.134]], "sites_fractional": [["Mo", 0.2482, 0.7609, 0.0577], ["S", 0.9123, 0.4281, 0.9906], ["S", 0.9127, 0.428, 0.1256], ["Mo", 0.4137, 0.0941, 0.0581], ["S", 0.0807, 0.7605, 0.99], ["S", 0.081, 0.7608, 0.1247], ["Mo", 0.247, 0.2613, 0.0577], ["S", 0.9138, 0.928, 0.9896], ["S", 0.9163, 0.9291, 0.1245], ["Mo", 0.4144, 0.5944, 0.0582], ["S", 0.0799, 0.2619, 0.991], ["S", 0.0808, 0.2612, 0.1255], ["Mo", 0.5802, 0.9282, 0.0579], ["S", 0.2479, 0.5929, 0.9916], ["S", 0.2477, 0.5944, 0.126], ["Mo", 0.58, 0.4277, 0.0578], ["S", 0.2483, 0.0948, 0.9904], ["S", 0.2462, 0.0941, 0.1255], ["Mo", 0.7476, 0.7624, 0.0578], ["S", 0.4136, 0.4282, 0.99], ["S", 0.4133, 0.427, 0.1256], ["Mo", 0.9139, 0.0946, 0.0576], ["S", 0.5805, 0.762, 0.9904], ["S", 0.58, 0.7617, 0.1255], ["Mo", 0.7462, 0.2613, 0.0576], ["S", 0.4141, 0.928, 0.99], ["S", 0.4137, 0.9278, 0.1256], ["Mo", 0.913, 0.5945, 0.0576], ["S", 0.5795, 0.2607, 0.99], ["S", 0.5801, 0.2612, 0.1255], ["Mo", 0.0808, 0.9282, 0.0573], ["S", 0.746, 0.5948, 0.9901], ["S", 0.7471, 0.5952, 0.1252], ["Mo", 0.08, 0.4277, 0.0586], ["S", 0.7466, 0.0943, 0.99], ["S", 0.7476, 0.0961, 0.1247], ["O", 0.087, 0.0617, 0.7662], ["O", 0.8372, 0.633, 0.4238], ["O", 0.3179, 0.8681, 0.5057], ["O", 0.2712, 0.2377, 0.4468], ["Hf", 0.0934, 0.3553, 0.3012], ["Dy", 0.91, 0.4756, 0.828], ["Hf", 0.6503, 0.1507, 0.3678], ["O", 0.5531, 0.9611, 0.8248], ["O", 0.6505, 0.1542, 0.7157], ["O", 0.0087, 0.1852, 0.2535], ["O", 0.7637, 0.7329, 0.5656], ["Hf", 0.7438, 0.3661, 0.6125], ["Dy", 0.7471, 0.7244, 0.6618], ["O", 0.8779, 0.9705, 0.6316], ["O", 0.819, 0.9255, 0.8168], ["O", 0.9291, 0.3571, 0.6202], ["Dy", 0.726, 0.0419, 0.6583], ["Dy", 0.5778, 0.7984, 0.2805], ["Dy", 0.4417, 0.1092, 0.6752], ["O", 0.6403, 0.8394, 0.7117], ["O", 0.3074, 0.035, 0.5967], ["O", 0.7543, 0.4402, 0.5348], ["O", 0.827, 0.2351, 0.8269], ["O", 0.0418, 0.5864, 0.4878], ["O", 0.1977, 0.9589, 0.8474], ["Hf", 0.612, 0.8263, 0.8002], ["O", 0.9352, 0.1729, 0.7114], ["O", 0.5042, 0.1968, 0.489], ["O", 0.6091, 0.6181, 0.2542], ["Dy", 0.6108, 0.5075, 0.8209], ["O", 0.2255, 0.6511, 0.3962], ["O", 0.0512, 0.8926, 0.238], ["Dy", 0.3973, 0.5033, 0.4187], ["O", 0.2887, 0.7168, 0.8716], ["O", 0.4172, 0.0969, 0.7819], ["Dy", 0.4084, 0.7125, 0.6768], ["O", 0.2911, 0.6265, 0.567], ["Dy", 0.2711, 0.067, 0.5025], ["O", 0.7721, 0.9309, 0.2289], ["O", 0.0925, 0.0754, 0.3452], ["Dy", 0.9769, 0.5348, 0.3959], ["O", 0.1505, 0.3812, 0.7709], ["O", 0.4738, 0.1107, 0.3347], ["O", 0.5294, 0.4064, 0.3843], ["O", 0.7423, 0.3409, 0.4072], ["O", 0.3917, 0.7013, 0.7707], ["O", 0.0406, 0.1901, 0.5302], ["Dy", 0.0705, 0.7078, 0.2609], ["O", 0.458, 0.7128, 0.4622], ["O", 0.6678, 0.3469, 0.8296], ["Dy", 0.5471, 0.0169, 0.5261], ["O", 0.0423, 0.7301, 0.6116], ["Hf", 0.4338, 0.4075, 0.6723], ["O", 0.1132, 0.529, 0.268], ["Hf", 0.0521, 0.3913, 0.7008], ["O", 0.5587, 0.6858, 0.3606], ["Dy", 0.0062, 0.8778, 0.4029], ["O", 0.3809, 0.3599, 0.831], ["O", 0.6402, 0.1552, 0.6021], ["O", 0.0815, 0.4379, 0.8739], ["Hf", 0.9997, 0.6497, 0.6951], ["Dy", 0.9177, 0.6717, 0.531], ["Hf", 0.2529, 0.6582, 0.4818], ["O", 0.537, 0.5117, 0.4914], ["O", 0.5409, 0.3314, 0.6362], ["O", 0.9709, 0.3214, 0.3687], ["Dy", 0.97, 0.8354, 0.8065], ["Dy", 0.9701, 0.1629, 0.8107], ["Dy", 0.0776, 0.1047, 0.6761], ["O", 0.0389, 0.8937, 0.5009], ["O", 0.8358, 0.6291, 0.8424], ["Dy", 0.3043, 0.5293, 0.834], ["Dy", 0.3248, 0.1952, 0.3623], ["Dy", 0.6706, 0.8809, 0.4164], ["O", 0.9346, 0.7933, 0.7147], ["Hf", 0.9641, 0.9854, 0.2771], ["Hf", 0.6198, 0.3919, 0.4639], ["O", 0.8039, 0.5447, 0.6581], ["O", 0.8538, 0.5433, 0.2922], ["O", 0.8969, 0.9977, 0.4367], ["O", 0.9235, 0.4521, 0.7356], ["O", 0.2005, 0.3444, 0.6481], ["O", 0.3339, 0.8785, 0.6946], ["O", 0.1626, 0.5975, 0.6741], ["O", 0.6819, 0.9219, 0.5141], ["Dy", 0.2598, 0.8156, 0.6016], ["O", 0.3591, 0.788, 0.2828], ["Dy", 0.5449, 0.6901, 0.5447], ["O", 0.5692, 0.5292, 0.7308], ["Dy", 0.3101, 0.8505, 0.7939], ["O", 0.0809, 0.7104, 0.779], ["O", 0.088, 0.7574, 0.3478], ["Dy", 0.0698, 0.2258, 0.4334], ["O", 0.2524, 0.3674, 0.3456], ["Dy", 0.1186, 0.3958, 0.5667], ["Dy", 0.7018, 0.5985, 0.3408], ["Dy", 0.893, 0.9652, 0.5345], ["O", 0.1326, 0.1586, 0.8696], ["O", 0.3181, 0.2137, 0.7116], ["O", 0.678, 0.9967, 0.3326], ["O", 0.8367, 0.8315, 0.3328], ["O", 0.1986, 0.4459, 0.4741], ["O", 0.5619, 0.0089, 0.4278], ["Hf", 0.6326, 0.1638, 0.7991], ["Dy", 0.3268, 0.8735, 0.3722], ["O", 0.245, 0.9933, 0.4111], ["O", 0.4986, 0.5925, 0.6318], ["Hf", 0.2807, 0.1657, 0.8014], ["O", 0.5441, 0.6574, 0.8494], ["O", 0.5132, 0.8731, 0.608], ["H", 0.6541, 0.6183, 0.2185], ["H", 0.2902, 0.6865, 0.283], ["H", 0.8165, 0.4587, 0.2695], ["H", 0.7916, 0.0254, 0.2212], ["H", 0.0751, 0.4418, 0.9153], ["H", 0.1943, 0.9763, 0.8881], ["H", 0.179, 0.2295, 0.8986], ["H", 0.2118, 0.6903, 0.8977]]}, "definitions": "The barrier for holes is the channel's valence edge less the insulator's, and that for electrons is the insulator's conduction edge less the channel's. By our own rule, the glass's valence edge passes over one filled level for every 20 anions, which in oxides usually puts it 0.2 to 0.7 eV under the highest, and with nitrogen can put it further. Its conduction edge passes over up to as many empty levels that are spread over fewer than ten atoms.", "run_times": ["r²SCAN and HSE06 on the channel in our DFT code, 2 runs (3 to 12 atoms): 8 to 30 s each on 16 vCPUs (AMD EPYC, Intel Xeon).", "melt, quench and vibrations of the glass with PET-MAD, 6 runs (98 atoms): 1,525 to 2,389 s each on 4 vCPUs (AMD EPYC).", "r²SCAN relaxation of the glass in our DFT code, 6 runs (98 atoms): 122 to 829 s each on 16 vCPUs (AMD EPYC).", "levels of the glass in our DFT code, once with HSE06 and twice with dielectric-dependent PBE0, 6 runs (98 atoms): 315 to 816 s each on 16 vCPUs (AMD EPYC, Intel Xeon).", "melt and quench of the film with PET-MAD, 16 runs (118 atoms): 1,806 to 2,232 s each on 4 vCPUs (AMD EPYC).", "relaxation of the sheet on the film with PET-MAD and D3, 16 runs (154 atoms): 450 to 944 s each on 4 vCPUs (AMD EPYC).", "r²SCAN+rVV10 relaxation of the stack in our DFT code, 16 runs (154 atoms): 80 to 267 s each on 16 vCPUs (AMD EPYC, Intel Xeon)."]}